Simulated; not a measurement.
{"formula": "FeCo2InC", "space_group": "P4/mmm", "property": "magnetocrystalline anisotropy and orbital moments", "method": {"name": "r²SCAN with spin–orbit coupling, in the projected form, by second variation, summed by tetrahedra, without the spins' canting", "program": "dft", "known_error": "On 20 ferromagnetic metals in our tests, given their measured structures and orders, it had the measured easy direction for 16 and the anisotropy constant within a factor of two for 10, but another order can reverse its sign. r²SCAN has no unique form for spins that can tilt. On 60 random magnets with small cells, in the DFT code but with smearing, older PAW data and coarser k-meshes, the spin–orbit part in its multicollinear form, which we trust less, differed from the projected form's by a median of 21%, and had the other sign for 6."}, "notes": ["The anisotropy is for 0 K, and includes the dipolar energy. We haven't tested the orbital moments against measurements.", "The remaining notes are on the crystal's structure and ground state.", "r²SCAN puts the magnetic metals Cr, Fe and Co too low in energy beside many of their compounds, so one that has been made can seem unstable, most of all where that element is among its competing phases.", "r²SCAN can give a metal moments that are too large, or that the real one lacks, and can choose the wrong order."], "structure": {"cell": {"a": 3.866, "c": 3.832}, "sites": [["Fe", "1a", 0, 0, 0], ["Co", "2e", 0, 0.5, 0.5], ["In", "1c", 0.5, 0.5, 0], ["C", "1b", 0, 0, 0.5]], "relaxed_in": "r²SCAN", "starting_structure": "a calculated one from the Alexandria database"}, "values": {"anisotropy_constant_MJ_per_m3": -0.99, "anisotropy_energy_meV_per_magnetic_atom": -0.12, "easy_plane_at_right_angles_to": "c", "direction_is_clear_of_the_k_point_error": true, "field_that_turns_it_out_of_the_plane_T": 3.0, "spin_magnetisation_T": 0.84, "orbital_moments_μB": {"spins along c": {"Fe": 0.064, "Co": 0.029, "In": -0.002}, "spins along a": {"Fe": 0.025, "Co": 0.041, "In": -0.002}}}, "ground_state": {"method": "r²SCAN", "program": "dft", "energy_above_hull_meV_per_atom": 222, "magnetic_order": "ferromagnetic"}, "notes_on_the_results": {"notes": ["Spin–orbit coupling is added to the collinear state by second variation. In r²SCAN the spin moments within atomic spheres are Fe 2.16, Co 1.02, In −0.06 μB. The magnetic atoms are taken to be those of Fe and Co.", "The spins lie in the plane at right angles to c. Along c they cost 0.118 meV per magnetic atom more, so K = −0.99 MJ/m³, to within about 0.06 from the k-points and how they are summed.", "In meV per magnetic atom, the energy along a less that along c is made of −0.127 from spin–orbit coupling in second variation with smearing, +0.003 from removing the smearing and +0.006 from the dipolar fields between the atoms (without a sample's shape). Half the change in each element's spin–orbit energy is Fe −0.088, Co −0.019, In −0.021, C +0.000. That splits what two elements cause together equally between them, and would add up to the first part if second order were exact.", "Orbital moments are means over a site's atoms, projected on orthogonalised (Löwdin) atomic orbitals, in second variation, and positive where parallel to the atom's spin.", "As a magnet it has no easy axis, and so no magnetic hardness.", "The dipolar part is summed over the spin density of the run without spin–orbit coupling. It leaves out each atom's field on itself, taking an atom to be all the points that lie nearest to it. With touching spheres as the atoms, it would be +0.002 meV per magnetic atom, in place of +0.006.", "In its projected form, r²SCAN sees the spin density only along the direction that is being tested, so a tilt of the spins away from that direction has no exchange field. Symmetry lets the spins cant when they lie along some of these directions. The projected form leaves out the energy of that canting, which can exceed the whole anisotropy, and reverse its sign.", "The finest k-mesh has 5,488 points. The directions' energies are summed on it by tetrahedra, which have no smearing but converge more slowly with the k-mesh. The density, the spin and orbital moments and the elements' shares have a Gaussian smearing of 0.1 eV. The PAW data and the cutoff, of 561 eV, are the defaults of the DFT code."]}, "run_times": {"this_property": ["r²SCAN single point (5 atoms, 686 k-points, spin-polarised): 10 s on 4 vCPUs (Intel Xeon).", "NumPy and SciPy, dipolar sum over the spin density: 2 s on 4 vCPUs (Intel Xeon).", "r²SCAN single point with force-theorem magnetic anisotropy, continued from the converged state (5 atoms, 686 k-points, 5,488-point k-mesh for the non-self-consistent bands, spin-polarised): 71 s on 4 vCPUs (Intel Xeon).", "Together these used 5.5 vCPU-minutes."]}}